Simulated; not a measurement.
{"formula": "KAgPuBr5", "space_group": "C2/c", "property": "relaxed structure and formation energy", "method": {"name": "r²SCAN+U (U = 1 eV on Pu)", "program": "dft", "known_error": "On 18 oxides and halides of Np and Pu in our tests, each left out of the fit of its elements' energies, it missed measured formation enthalpies by 0.04 eV per atom on average, but, partly against estimated enthalpies, it put some halides 0.05 to 0.27 too low."}, "notes": ["A learned potential took the relaxation's first steps, and DFT finished it. No distortion of lower symmetry was looked for, except any that an order of spins or orbitals brings, so the crystal may be unstable against one.", "The values with spin–orbit coupling rest on a further run, with no atom moved and the spins started along c. All the others leave it out.", "The hull is built from a list of measured and predicted phases of these elements, in the same method. Most of those were relaxed by a learned potential and then loosely by DFT, which in a few left the potential's cell as it was.", "The energies of the metals with a U, and of O₂, F₂ and Cl₂, each have a shift that is fitted to measured formation enthalpies.", "The density takes Pu's mass number as 244.", "A label such as Br1 counts that element's sites, in the structure's order.", "The formation energy is relative to bcc K, fcc Ag, Pu's fitted energy and solid Br₂.", "Our list of phases has no other structure of this formula, so none was compared.", "The moments on plutonium are the spins alone, without the orbital moment, which opposes the spin and is usually as large or larger. The real moments on plutonium, and their order, may be quite different, or they may vanish. With five 5f electrons plutonium's real moment is about 1 μB at most, and with six it is zero, so a larger spin here doesn't mean a larger real moment.", "Plutonium has no stable isotope, so this crystal is radioactive.", "The formation energy isn't corrected for spin–orbit coupling.", "In our tests on NpO₂ and PuO₂, the gap in r²SCAN+U was 0.9 to 1.4 eV too narrow (against the measured gaps in McCleskey et al., J. Appl. Phys. 113, 013515, 2013).", "With spin–orbit coupling a gap in r²SCAN+U is usually too narrow, so it needn't be nearer the real one than the gap without.", "r²SCAN+U can choose the wrong magnetic order, or give one to a crystal that really has none."], "caution": "Some of these results are doubtful; see the notes after them.", "values": {"formation_energy_eV_per_atom": -1.589, "energy_above_hull_meV_per_atom": 40, "band_gap_eV": 1.8, "gap_is_direct": true, "least_direct_gap_eV": 1.8, "density_g_per_cm3": 4.49, "volume_Å3_per_atom": 36.52, "magnetic_order": "ferromagnetic", "kind_of_order_is_decided_in_this_method": false, "net_moment_μB_per_formula_unit": 5.0, "band_gap_with_spin_orbit_eV": 1.68, "dimensions_of_bonding": 3, "is_polar": false, "nearest_neighbours_Å": {"Ag–Br": 2.67, "Pu–Br": 2.87, "K–Br": 3.27}, "neighbours": {"K": "5 Br (2 at 3.27, 2 at 3.39 and 1 at 3.41 Å)", "Ag": "4 Br (2 at 2.67 and 2 at 2.72 Å) [AgBr₄ tetrahedron, angles 99 to 118°]", "Pu": "6 Br (2 at 2.87, 2 at 2.88 and 2 at 2.92 Å) [PuBr₆ octahedron, angles 83 to 97°]", "Br1": "2 Pu at 2.92 Å (132° apart) and 1 K at 3.41 Å", "Br2": "1 Ag at 2.67 Å, 1 Pu at 2.87 Å and 1 K at 3.27 Å", "Br3": "1 Ag at 2.72 Å, 1 Pu at 2.88 Å and 1 K at 3.39 Å"}, "lowest_mixture_of_other_formulas": [{"formula": "K2PuBr5", "space_group": "Pnma", "share_of_atoms": 0.5, "formation_energy_eV_per_atom": -2.038, "structure_is_by_analogy": true}, {"formula": "AgBr", "space_group": "Fm-3m", "share_of_atoms": 0.25, "formation_energy_eV_per_atom": -0.456, "structure_is_from": "the Materials Project"}, {"formula": "PuBr3", "space_group": "C2/m", "share_of_atoms": 0.25, "formation_energy_eV_per_atom": -1.983, "structure_is_from": "the Materials Project"}], "energy_above_that_mixture_meV_per_atom": 40}, "structure": {"cell": {"a": 9.298, "b": 12.724, "c": 10.664, "beta": 112.11}, "sites": [["K", "4e", 0, 0.3618, 0.25], ["Ag", "4e", 0, 0.6872, 0.25], ["Pu", "4a", 0, 0, 0], ["Br", "4e", 0, 0.0939, 0.25], ["Br", "8f", 0.1313, 0.1992, 0.6115], ["Br", "8f", 0.1867, 0.4367, 0.9536]], "relaxed_in": "r²SCAN+U (U = 1 eV on Pu)", "before_relaxation": {"source": "a calculated one from the Alexandria database", "space_group": "C2/c", "cell": {"a": 9.415, "b": 12.891, "c": 10.793, "beta": 112.96}, "sites": [["K", "4e", 0, 0.3519, 0.25], ["Ag", "4e", 0, 0.6899, 0.25], ["Pu", "4a", 0, 0, 0], ["Br", "4e", 0, 0.0842, 0.25], ["Br", "8f", 0.1223, 0.2011, 0.6037], ["Br", "8f", 0.1862, 0.443, 0.9436]]}}, "notes_on_the_results": {"notes": ["Another state ties with parallel spins, which are shown by convention.", "Through its 4 Br, Ag shares corners with 4 Pu. Through its 6 Br, Pu shares corners with 4 Ag and 2 Pu (Pu–Br–Pu 132°). That count leaves out K.", "The magnetic order is undecided, since the lowest states are too close to rank with confidence.", "Occupations of the f shells' natural orbitals, out of 1 for each spin, with U = 1 eV on Pu: Pu, majority 1.00 × 2, 0.99 × 3, 0.08, 0.07 and minority 0.04 × 2, 0.03, 0.02, 0.01 × 2, 0.00. These 5f orbitals are found without spin–orbit coupling, which would mix them, so the real states are combinations of them.", "The electrons with a U may settle in several states, and this is the lowest that a search found in this cell.", "The band gap is direct, at Γ. Both edges of the gap belong to the majority spin."]}, "run_times": {"relaxation_and_ground_state": ["The learned potential PET-OMat, first guess at the structure, which DFT may not use (16 atoms): 7 s on 4 vCPUs (AMD EPYC).", "r²SCAN+U single point, 8 runs (16 atoms, spin-polarised): from 59 s (12 k-points, light settings) to 2.8 min (18 k-points) on 4 vCPUs (Intel Xeon), summing to 13 min.", "r²SCAN+U single point, 6 runs (spin-polarised, light settings): from 42 s (32 atoms, 8 k-points) to 83 s (32 atoms, 9 k-points) on 16 vCPUs (Intel Xeon), summing to 5.8 min.", "r²SCAN+U search for the lowest filling of the orbitals, 2 runs (16 atoms, 9 k-points, spin-polarised, light settings): 67 s to 1.9 min each on 4 vCPUs (Intel Xeon).", "r²SCAN+U relaxation, 4 runs (spin-polarised): from 2.7 min (16 atoms, 63 k-points, 2 steps) to 11 min (16 atoms, 18 k-points, 16 steps) on 16 vCPUs (Intel Xeon), summing to 27 min.", "r²SCAN+U single point with band energies, 3 runs (16 atoms, spin-polarised): from 38 s (12 k-points, bands at 14 k-points) to 2.5 min (96 k-points, bands at 5 k-points) on 16 vCPUs, summing to 4.2 min.", "r²SCAN+U+SOC single point with band energies, 2 runs (16 atoms, 12 k-points): 5.1 min (bands at 14 k-points) and 25 min (with a search for the band edges over many further k-points) on 16 vCPUs (Intel Xeon).", "Together these used 19 vCPU-hours."]}}